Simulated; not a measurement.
{"formula": "LaMgAu4Ga2", "space_group": "R-3m", "property": "orbital make-up of the electronic states", "method": {"name": "r²SCAN, with Löwdin's projections of the states", "program": "our DFT code", "known_error": "In our tests on 61 crystals, our DFT code and VASP agreed within 0.05 eV on a centre and 1 point on a share nine times in ten, but another choice of orbitals often changes a share by 10 to 60% of itself, and typically moves a centre by 0.1 eV, or by 0.3 for an early metal's d and 0.7 for a metal's p."}, "notes": ["Our DFT code projects the states on free atoms' orbitals, made orthogonal by Löwdin's method, and our own script averages over energy, so counts and shares are approximate.", "A shell's centre is the mean energy of the middle 80% of its filled states, over all its element's atoms, and its marks are the means around their 10% and 90% points. Its count includes its share of the bonds, so a formally empty shell has one too.", "Energies are from the Fermi level, and states are counted down to −12 eV, or −17 for La 5d, Ga 4s and Ga 4p. A shell may have gaps between its marks, so its centre is a mean and needn't be a level. Weight in a distant band can pull a mark far out, and the centre too.", "Densities of states are of both spins, and are converged to about 5%, except beside narrow peaks and in dips. Those at the Fermi level are averaged over about 0.1 eV, so beside a steep edge they take in its tail.", "The rest of the states lies in shells that aren't named, such as most elements' outer s, or in no orbital, as between the atoms. Most metals' empty p shells aren't projected on, so their neighbours' counts and shares take in part of that weight.", "The d shell of La is wide enough to take in part of the neighbours' states, so its weight in the filled states and at the Fermi level can be too high.", "The f shell of La is empty in the free atom, so its count is mixed in from other states, and its weight in the filled states and at the Fermi level depends much on the projection.", "These states are calculated without spin–orbit coupling, which would split Au 5d."], "structure": {"cell": {"a": 4.512, "c": 26.95}, "sites": [["La", "3a", 0, 0, 0], ["Mg", "3b", 0, 0, 0.5], ["Au", "6c", 0, 0, 0.1347], ["Au", "6c", 0, 0, 0.3983], ["Ga", "6c", 0, 0, 0.2421]], "relaxed_in": "r²SCAN", "starting_structure": "a calculated one from the Alexandria database"}, "values": {"filled_shells": {"La 5d": {"electrons_per_atom": 2.1, "centre_eV": -2.64, "lower_mark_eV": -6.4, "upper_mark_eV": -0.4}, "La 4f": {"electrons_per_atom": 0.2, "centre_eV": -2.26, "lower_mark_eV": -5.4, "upper_mark_eV": -0.2}, "Au 5d": {"electrons_per_atom": 9.6, "centre_eV": -5.02, "lower_mark_eV": -6.2, "upper_mark_eV": -3.7}, "Ga 4s": {"electrons_per_atom": 1.4, "centre_eV": -6.42, "lower_mark_eV": -9.0, "upper_mark_eV": -1.4}, "Ga 4p": {"electrons_per_atom": 2.5, "centre_eV": -3.42, "lower_mark_eV": -6.8, "upper_mark_eV": -0.5}}, "states_at_the_fermi_level_per_eV_per_atom": 0.36, "mean_states_per_eV_per_atom_in_ranges_from_the_fermi_level": {"−1.5 to 0 eV": 0.36, "−0.3 to 0 eV": 0.34, "0 to 0.3 eV": 0.38, "0 to 1.5 eV": 0.36}, "shares_at_the_fermi_level_percent": {"Ga 4p": 36, "La 5d": 24, "Au 5d": 11, "Ga 4s": 5, "La 4f": 3, "the rest": 21}, "states_at_the_fermi_level_per_eV_per_atom_of_its_element": {"La 5d": 0.69, "La 4f": 0.084, "Au 5d": 0.083, "Ga 4s": 0.074, "Ga 4p": 0.52}}, "ground_state": {"method": "r²SCAN", "program": "our DFT code", "energy_above_hull_meV_per_atom": 83, "magnetic_order": "none"}, "notes_on_the_results": {"notes": ["Within 1.5 eV of the Fermi level the density of states, per eV and atom and averaged over about 0.1 eV, is highest (0.44) at −0.60 eV. Within 1.5 eV of the Fermi level it is lowest (0.30) at the upper end of that range."]}, "run_times": {"this_property": ["Our DFT code, r²SCAN single point with density of states (8 atoms, 9×9×9 k-mesh, 17×17×17 k-mesh for the density of states): 31 s on 16 vCPUs (AMD EPYC)."]}}